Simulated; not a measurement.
{"formula": "Sc", "space_group": "P6_3/mmc", "property": "the elastic constants, and the bulk, shear and Young's moduli", "method": {"name": "small strains, starting from the crystal as relaxed in r²SCAN", "program": "our DFT code", "run_in": "r²SCAN", "as_run": ["Our DFT code strained the relaxed crystal, in r²SCAN."], "in_general": "The cell is strained slightly along each independent direction, its atoms are relaxed, and the elastic constants are read from the stresses, in the ground state's own method and magnetic order. The moduli are Hill's means for a dense polycrystal at 0 K. They say how a perfect crystal gives at first, and nothing of when it yields or breaks. Our DFT code, VASP or ABINIT gives the forces and stresses, and our own scripts fit the constants to them. Outside our DFT code they also relax the atoms, and they correct VASP's stress for its cutoff."}, "notes": ["Our DFT code strained the relaxed crystal, in r²SCAN."], "structure": {"cell": {"a": 3.287, "c": 5.333}, "sites": [["Sc", "2c", "1/3", "2/3", 0.25]], "relaxed_in": "r²SCAN", "starting_structure": "a measured one from the Crystallography Open Database"}, "values": {"bulk_modulus_in_GPa": 57, "shear_modulus_in_GPa": 37, "Young's_modulus_in_GPa": 92}, "notes_on_the_results": {"notes": ["Elastic constants in GPa (atoms relaxed under strains of about 2%, x along a and y in the plane of a and b): C₁₁ = 109, C₁₂ = 43.4, C₁₃ = 21.4, C₃₃ = 124, C₄₄ = 35.3.", "A polycrystal, by Hill's mean: bulk modulus 57.1 GPa, shear modulus 37.2 GPa, Young's modulus 91.6 GPa, Poisson's ratio 0.23."]}, "run_times": {"this_calculation": ["Our DFT code, r²SCAN relaxation in a fixed cell for the elastic constants, 5 runs (2 atoms, 10,000 k-points, spin-polarised): from 10 s (1 step) to 2.0 min (4 steps) on 16 vCPUs, summing to 4.0 min."]}}